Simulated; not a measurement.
{"formula": "Ti4SnTe8", "space_group": "R-3m", "property": "plasma frequency and Fermi velocity", "method": {"name": "r²SCAN+rVV10", "program": "The DFT code and BoltzTraP2 26.3.1", "known_error": "In our tests on 28 metals, its plasma frequencies missed the measured ones by 13% in the median and were mostly too high, most of all in the magnets Fe and FeSn, at 1.7 and 2.6 times the measured."}, "notes": ["BoltzTraP2 interpolated the bands from 489 irreducible k-points. The sums over the Fermi surface are at 300 K, without spin–orbit coupling. The plasma frequency is Drude's, unscreened. All electrons are taken to have one mean free path λ, which isn't calculated. Correlations that make electrons heavier are left out.", "These are the figures of the magnetic order that is given, and can change much with that order.", "The remaining notes are on the crystal's structure and ground state.", "r²SCAN+rVV10 can give a metal moments that are too large, or that the real one lacks, and can choose the wrong order."], "caution": "The crystal's structure or ground state is in some doubt; see the notes after the results.", "structure": {"cell": {"a": 7.724, "c": 22.218}, "sites": [["Ti", "3a", 0, 0, 0], ["Ti", "9e", 0.5, 0, 0], ["Sn", "3b", 0, 0, 0.5], ["Te", "6c", 0, 0, 0.2577], ["Te", "18h", 0.1645, 0.8355, 0.0756]], "relaxed_in": "r²SCAN+rVV10", "starting_structure": "a calculated one from the Alexandria database"}, "values": {"plasma_frequency_eV": 1.47, "rms_fermi_velocity_1e5_m_per_s": 2.09, "resistivity_times_mean_free_path_1e-16_ohm_m2": 57.1, "lowest_plasma_frequency_eV": 0.65, "highest_plasma_frequency_eV": 1.74, "resistivity_times_mean_free_path_along_best_axis_1e-16_ohm_m2": 41.7, "resistivity_times_mean_free_path_along_worst_axis_1e-16_ohm_m2": 218, "spin_polarisation_of_current_percent": 27}, "ground_state": {"method": "r²SCAN+rVV10", "program": "dft", "energy_above_hull_meV_per_atom": 64, "magnetic_order": "ferromagnetic", "kind_of_order_is_decided_in_this_method": false}, "notes_on_the_results": {"notes": ["The plasma frequency is 1.74 eV in the ab plane and 0.65 along c, with a root mean square of 1.47.", "The resistivity times λ is 41.7 × 10⁻¹⁶ Ω m² in the ab plane and 218 along c, with a harmonic mean of 57.1.", "The mean plasma frequency is 1.17 eV for the majority spin and 0.89 eV for the minority spin, which add in squares. In these sums the two spins have 0.52 and 0.03 states per eV and atom, with root-mean-square velocities of 1.72 and 5.12 × 10⁵ m/s. With one relaxation time, the current's spin polarisation is 27%, in favour of the majority spin.", "The remaining notes are on the crystal's structure and ground state.", "The magnetic order is undecided, since the lowest states are too close to rank with confidence."]}, "run_times": {"this_property": ["r²SCAN+rVV10 single point with band energies, 7 runs (13 atoms, 400 k-points, spin-polarised): from 37 s (bands at 32 k-points) to 1.7 min (bands at 489 k-points) on 16 vCPUs (AMD EPYC), summing to 8.3 min.", "BoltzTraP2, band interpolation and Boltzmann transport, 4 runs (13 atoms): from 3 s (13 bands, 32 irreducible k-points) to 6 s (14 bands, 489 irreducible k-points) on 4 vCPUs (AMD EPYC), summing to 16 s.", "Together these used 2.2 vCPU-hours."]}}